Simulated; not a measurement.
{"formula": "Te2Se", "space_group": "R3m", "property": "infrared spectrum", "method": {"name": "r²SCAN+rVV10, from the harmonic vibrations at Γ and the Born charges, with the response to a field in r²SCAN", "program": "dft", "known_error": "In our tests of r²SCAN on 200 measured infrared and Raman lines of 41 crystals, half of the frequencies were within 1.6% and nine in ten within 7%, soft ones worst, but no intensity was compared with a measurement."}, "notes": ["By symmetry, the optical modes are 2A1 + 2E, seen in both Raman and infrared spectra.", "Only a few kinds of bond are examined in naming a mode's motion, so it may also stretch others.", "The lines are at their harmonic, transverse frequencies. Stability away from Γ wasn't calculated. Intensities are areas, averaged over directions and for a mole of the formula as it's written. A relative one has the largest as 100. Brackets give the direction of the field that is absorbed. Only the main shares of the kinetic energy are given.", "The values leave out spin–orbit coupling.", "The remaining notes are on the crystal's structure and ground state.", "Without spin–orbit coupling, a narrow gap in r²SCAN+rVV10 of a compound of Sb, Te, Hg or Tl can be too wide as well as too narrow.", "With spin–orbit coupling a gap in r²SCAN+rVV10 is usually too narrow, so it needn't be nearer the real one than the gap without."], "values": {"infrared_active_lines": 4, "strongest_line_cm-1": 77, "its_intensity_km_per_mol": 2160, "total_intensity_km_per_mol": 2205, "highest_polar_longitudinal_frequency_cm-1": 205, "lines": [{"frequency_cm-1": 77, "symmetry": "E (⊥ c)", "relative_intensity": 100, "raman_active": true, "kinetic_energy": "Te 65%, Se 35%", "motion": "stretches Te–Se"}, {"frequency_cm-1": 114, "symmetry": "E (⊥ c)", "relative_intensity": 0, "raman_active": true, "kinetic_energy": "Te 59%, Se 41%"}, {"frequency_cm-1": 135, "symmetry": "A1 (∥ c)", "relative_intensity": 0, "raman_active": true, "kinetic_energy": "Se 54%, Te 46%"}, {"frequency_cm-1": 203, "symmetry": "A1 (∥ c)", "relative_intensity": 1, "raman_active": true, "kinetic_energy": "Te 78%, Se 22%", "motion": "stretches Te–Te and Te–Se"}]}, "structure": {"cell": {"a": 4.064, "c": 19.471}, "sites": [["Te", "3a", 0, 0, 0], ["Te", "3a", 0, 0, 0.237], ["Se", "3a", 0, 0, 0.4878]], "relaxed_in": "r²SCAN+rVV10", "starting_structure": "a calculated one from the Open Quantum Materials Database"}, "ground_state": {"method": "r²SCAN+rVV10", "program": "dft", "energy_above_hull_meV_per_atom": 61, "magnetic_order": "none"}, "notes_on_the_results": {"notes": ["The Born charges, as means over directions and each element's atoms, are 2.20 for Te and −4.41 for Se. A line's dipole needn't follow from the mean Born charges, since their principal values run from −2.76 to 8.75 for Te and from −5.99 to −1.24 for Se.", "The remaining notes are on the crystal's structure and ground state.", "The crystal lies 61 meV per atom above another structure of this formula, one from our own calculations in space group C2, whose strongest bonds, judged by their lengths, form chains."]}, "run_times": {"this_property": ["r²SCAN+rVV10 finite-difference Γ-point phonons with their ground state (3 atoms, 256 k-points): 14 s on 16 vCPUs (AMD EPYC).", "r²SCAN DFPT permittivity and Born charges with their ground state (3 atoms, 256 k-points, 2,048-point k-mesh for the density and further k-points of its own for the field's response): 2.5 min on 4 vCPUs (AMD EPYC).", "Together these used 14 vCPU-minutes."]}}